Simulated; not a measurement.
{"formula": "IrPd2Ga2", "space_group": "Cmmm", "property": "optical response and colour of a metal", "method": {"name": "r²SCAN", "program": "dft", "known_error": "In our tests on 21 metals, its reflectance near 633 nm missed the measured one by 4 percentage points in the median, but by 19 to 28 in copper, TiN and AuAl₂, and in an earlier test by 38 in VN."}, "notes": ["The spectrum is that of independent particles, without local fields or spin–orbit coupling. The free electrons' damping isn't calculated, but taken as 0.1 eV. The transitions between bands are smeared by 0.1 eV, and their lifetimes, which would smooth peaks and dips, are left out.", "A reflectance is a flat surface's at normal incidence, and the colour is that of its mirror reflection in daylight. They and ε are means over polarisations. The film is free-standing and has that mean ε, and the sunlight is AM1.5G. The sphere is far smaller than the wavelength, and a value for a range is a mean over photon energy.", "The lowest plasmon is taken as the first energy at which ε₁ rises through zero with an ε₂ under 2, or under 5 if that zero is sharp. The strongest peak of energy loss can lie far higher. Over 8 eV ε₁ often grazes zero, so the plasmon can be many eV wide, and another zero could have counted. Its energy hasn't been tested against measurement."], "values": {"unscreened_plasma_energy_of_free_electrons_eV": 5.28, "least_unscreened_plasma_energy_over_polarisations_eV": 4.71, "polarisation_of_plasmon_and_onset": "along a", "lowest_plasmon_eV": 15.09, "interband_onset_eV": null, "reflectance_percent": {"450 nm": 41, "550 nm": 47, "633 nm": 51, "650 nm": 52}, "permittivity_at_633_nm": {"ε1": -0.97, "ε2": 16}, "interband_ε2": {"0.5 eV": 14, "0.75 eV": 26, "1 eV": 24, "1.25 eV": 24, "1.5 eV": 20, "2 eV": 15, "3 eV": 12, "5 eV": 8.1}, "plasmonic_quality_−ε1/ε2_at_633_nm": 0.06, "colour_CIELAB": {"L*": 75, "a*": 1, "b*": 7, "C*": 7}, "sunlight_absorbed_by_an_opaque_piece_percent": 44, "daylight_through_a_10_nm_film_percent": 31, "width_of_hyperbolic_range_eV": 0.0, "absorption_of_a_small_sphere_in_water_um2_per_um3": {"400 to 700 nm": 18, "700 to 1350 nm": 6.8}, "mean_interband_ε2_from_800_to_2500_nm": 23}, "structure": {"cell": {"a": 2.966, "b": 16.825, "c": 2.953}, "sites": [["Ir", "2a", 0, 0, 0], ["Pd", "4i", 0, 0.1803, 0], ["Ga", "4j", 0, 0.4058, 0.5]], "relaxed_in": "r²SCAN", "starting_structure": "a calculated one from the Alexandria database"}, "ground_state": {"method": "r²SCAN", "program": "dft", "energy_above_hull_meV_per_atom": 83, "magnetic_order": "none"}, "notes_on_the_results": {"notes": ["The free electrons' plasma energy is 5.28 eV (5.8 along a, 4.7 along b and 5.3 along c). The plasmon is given for light polarised along a, where the crystal conducts best. That polarisation's ε₁ first rises through zero at 1.62 eV, but with an ε₂ of 14 that is too damped to count as a plasmon. The lowest zero that is sharp, or has little loss, is the plasmon at 15.09 eV.", "Up to 8 eV, the mean ε₂ of the transitions between bands has local peaks of 25 at 0.8 eV and 8.2 at 7.1 eV. For light polarised along a, the ε₂ of the transitions between bands is already over 1 at 0.3 eV, the lowest energy that is looked at, so no onset is given. A clear window, in which it stays under 1 just above the plasmon, is looked for only where the plasmon lies under 5 eV.", "At 633 nm, by axis, ε is 0.95 + 14i along a, −5.6 + 16i along b and 1.7 + 17i along c. Depending on the polarisation, it reflects 47% along a, 58% along b and 49% along c, a contrast of 11 points.", "The absorption of a small sphere of it in water has no strong, clear peak between 0.5 and 5 eV, but rises to 54 μm² per μm³ by 5 eV. The sphere's plasmon needs ε₁ near −3.5 and a small ε₂.", "From 1.54 eV to 2.58 eV, ε₁ is negative for one polarisation and positive for another, and that is the widest of several such stretches. But to count as hyperbolic it has to be larger in size than ε₂ in both, and no such range is 0.05 eV wide. Within that stretch it comes nearest at 1.80 eV, where ε is 0.94 + 14i along a, −8.4 + 19i along b and 2.4 + 17i along c."]}, "run_times": {"this_property": ["r²SCAN single point with independent-particle optics (5 atoms, 810 k-points, 80 bands, k·p interpolation between the k-points): 1.9 min on 4 vCPUs (Intel Xeon)."]}}